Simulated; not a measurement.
{"formula": "In5Bi3", "space_group": "Cmmm", "property": "optical response and colour of a metal", "method": {"name": "r²SCAN+rVV10", "program": "dft", "known_error": "In our tests on 21 metals, its reflectance near 633 nm missed the measured one by 4 percentage points in the median, but by 19 to 28 in copper, TiN and AuAl₂, and in an earlier test by 38 in VN."}, "notes": ["The spectrum is that of independent particles, without local fields or spin–orbit coupling. The free electrons' damping isn't calculated, but taken as 0.1 eV. The transitions between bands are smeared by 0.1 eV, and their lifetimes, which would smooth peaks and dips, are left out.", "A reflectance is a flat surface's at normal incidence, and the colour is that of its mirror reflection in daylight. They and ε are means over polarisations. The film is free-standing and has that mean ε, and the sunlight is AM1.5G. The sphere is far smaller than the wavelength, and a value for a range is a mean over photon energy.", "The lowest plasmon is taken as the first energy at which ε₁ rises through zero with an ε₂ under 2, or under 5 if that zero is sharp. The strongest peak of energy loss can lie far higher. Over 8 eV ε₁ often grazes zero, so the plasmon can be many eV wide, and another zero could have counted. Its energy hasn't been tested against measurement."], "caution": "The crystal's structure or ground state is in some doubt; see the notes after the results.", "structure": {"cell": {"a": 11.429, "b": 11.578, "c": 3.424}, "sites": [["In", "2a", 0, 0, 0], ["In", "4e", 0.25, 0.25, 0], ["In", "4j", 0, 0.2491, 0.5], ["Bi", "2b", 0.5, 0, 0], ["Bi", "4h", 0.2469, 0, 0.5]], "relaxed_in": "r²SCAN+rVV10", "starting_structure": "a calculated one from the Alexandria database"}, "values": {"unscreened_plasma_energy_of_free_electrons_eV": 6.97, "least_unscreened_plasma_energy_over_polarisations_eV": 6.15, "polarisation_of_plasmon_and_onset": "along c", "lowest_plasmon_eV": 11.61, "interband_onset_eV": null, "reflectance_percent": {"450 nm": 84, "550 nm": 81, "633 nm": 81, "650 nm": 82}, "permittivity_at_633_nm": {"ε1": -31, "ε2": 25}, "interband_ε2": {"0.5 eV": 197, "0.75 eV": 112, "1 eV": 74, "1.25 eV": 53, "1.5 eV": 36, "2 eV": 23, "3 eV": 8.3, "5 eV": 2.4}, "plasmonic_quality_−ε1/ε2_at_633_nm": 1.3, "colour_CIELAB": {"L*": 92, "a*": 1, "b*": -2, "C*": 2}, "sunlight_absorbed_by_an_opaque_piece_percent": 16, "daylight_through_a_10_nm_film_percent": 13, "width_of_hyperbolic_range_eV": 0.0, "absorption_of_a_small_sphere_in_water_um2_per_um3": {"400 to 700 nm": 6.1, "700 to 1350 nm": 1.5}, "mean_interband_ε2_from_800_to_2500_nm": 85}, "ground_state": {"method": "r²SCAN+rVV10", "program": "dft", "energy_above_hull_meV_per_atom": 109, "magnetic_order": "none"}, "notes_on_the_results": {"notes": ["The free electrons' plasma energy is 6.97 eV (7.1 along a, 6.2 along b and 7.5 along c). The plasmon is given for light polarised along c, where the crystal conducts best. With the transitions between bands, the lowest plasmon lies at 11.61 eV, where that polarisation's ε₁ rises through zero and ε₂, with the free electrons' part, is 0.30.", "For light polarised along c, the ε₂ of the transitions between bands is already over 1 at 0.3 eV, the lowest energy that is looked at, so no onset is given. A clear window, in which it stays under 1 just above the plasmon, is looked for only where the plasmon lies under 5 eV.", "At 633 nm, depending on the polarisation, it reflects 80% along a, 78% along b and 85% along c, a contrast of 7 points.", "The absorption of a small sphere of it in water has no strong, clear peak between 0.5 and 5 eV, but rises to 110 μm² per μm³ by 5 eV. The sphere's plasmon needs ε₁ near −3.5 and a small ε₂.", "The remaining notes are on the crystal's structure and ground state.", "Another structure of this formula, one from the Materials Project in space group I4/mcm, lies 54 meV per atom below the crystal."]}, "run_times": {"this_property": ["r²SCAN+rVV10 single point with independent-particle optics (8 atoms, 256 k-points, 121 bands, k·p interpolation between the k-points): 4.0 min on 4 vCPUs (Intel Xeon)."]}}